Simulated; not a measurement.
{"formula": "Cd3ZnTe4", "space_group": "I-42m", "property": "point defect", "of": {"defect": "N on Te's site"}, "method": {"name": "HSE06 supercell at one k-point, with the atoms held where r²SCAN+rVV10 left them after a search in PBEsol, and corrected for its size", "program": "VASP 6.6.1, with our DFT code for the band gap and the permittivities, and pydefect 0.10.1 for the correction", "known_error": "Only two deep acceptors' levels were checked, which were 0.06 and 0.13 eV deeper than measured."}, "notes": ["Charges from +1 to −1 were calculated, in a supercell of 48 atoms whose images lie 12.0 Å apart. There, at one mean-value k-point, away from Γ, VASP relaxed eight defect structures with PBEsol, and then, with r²SCAN+rVV10, the best at each charge that the defect held. A relaxation stops, often at its first step in the second functional, once it is predicted to gain under 4 meV more in the first or 8 meV in the second, and that gain is counted. One that runs out of steps may have up to 50 meV left. The size correction (after Kumagai and Oba) uses a static permittivity of 10.4 to 10.5 by axis.", "Only the nearest neighbours are listed, so longer bonds may be left out.", "A shallow level's depth isn't the hybrid's own, since the model takes its mass and permittivity from the study in r²SCAN.", "The remaining notes are on the crystal's structure and ground state.", "The gap in r²SCAN+rVV10 is typically 20 to 30% too narrow, by our tests.", "With spin–orbit coupling a gap in r²SCAN+rVV10 is usually too narrow, so it needn't be nearer the real one than the gap without."], "caution": "Some of these results are doubtful; see the notes after them.", "structure": {"cell": {"a": 6.409, "c": 12.79}, "sites": [["Cd", "2a", 0, 0, 0], ["Cd", "4d", 0, 0.5, 0.25], ["Zn", "2b", 0, 0, 0.5], ["Te", "8i", 0.2377, 0.2377, 0.3803]], "relaxed_in": "r²SCAN+rVV10", "starting_structure": "a calculated one from the Alexandria database"}, "values": {"host_band_gap_eV": 1.71, "stable_charges": [0, -1], "transition_levels": [{"charges": "0/-1", "above_valence_band_eV": 0.06, "below_conduction_band_eV": 1.65, "kind": "shallow acceptor"}]}, "ground_state": {"method": "r²SCAN+rVV10", "program": "our DFT code", "energy_above_hull_meV_per_atom": 4, "magnetic_order": "none"}, "notes_on_the_results": {"notes": ["VASP then ran HSE06 on four of the defect's structures and on the perfect cell, with the atoms held. Those are the states that were stable in r²SCAN or might become so, and the hybrid hasn't tested any other charge. The valence-band top is the perfect cell's highest level, moved by r²SCAN's step from its k-point to the true top, and the gap of 1.7 eV is HSE06's by our DFT code. These values leave out spin–orbit coupling, which narrows the ground state's gap by 0.27 eV.", "As the Fermi level rises through the gap, the defect's charge goes from 0 to −1. (0/−1) is shallow: no deeper state of its hole was found, and a hydrogen-like model with a calculated band mass of 0.5 free-electron masses binds it by roughly 0.062 eV. No positive state was found to be stable in the gap (though +1 misses by only 0.01 eV).", "Counting from the valence-band top, the study from r²SCAN+rVV10's energies, in the same gap, has (0/−1) shallow, about 0.062 eV from the valence-band top by a hydrogen-like model.", "At a charge of −1, it has 1 Zn at 1.95 Å and 3 Cd at 2.21 Å, where Te had 1 Zn at 2.64 Å and 3 Cd at 2.82 Å.", "These further numbers aren't settled. Another state at a charge of 0 isn't counted, since some of the charge is in a band. If it is counted, then by HSE06's own states, at +1, 0 and −1, (0/−1) lies 0.12 eV above the valence-band top. The energy of so spread a hole depends on the cell. At its one k-point, the perfect crystal's highest filled level lies 0.11 eV below the valence-band top, and the hole gains up to 0.08 eV by exchange with itself."]}, "run_times": {"this_property": ["Our DFT code, r²SCAN single point, 2 runs (8 atoms): 5 s (32 k-points) and 12 s (147 k-points) on 4 vCPUs (Intel Xeon).", "Our DFT code, r²SCAN single point with band energies, 3 runs (8 atoms): from 6 s (32 k-points, bands at 3 k-points) to 19 s (32 k-points, bands at 39 k-points) on 4 vCPUs, summing to 40 s.", "Our DFT code, HSE06 single point (8 atoms, 75 k-points): 46 s on 16 vCPUs (Intel Xeon).", "Our DFT code, r²SCAN DFPT Γ-point phonons, permittivity and Born charges with their ground state (8 atoms, 5×5×5 k-mesh, 7×7×7 k-mesh for the density and further k-points of its own for the field's response): 4.1 min on 4 vCPUs (Intel Xeon 6975P-C).", "pydefect, finite-size charge corrections, 9 runs: 2 to 3 s each on 4 vCPUs (AMD EPYC), summing to 25 s.", "Its runs, timed or not, include those on the perfect crystal, and the semilocal search for the defect's structures."]}}